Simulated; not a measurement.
{"material": "amorphous Zr₉₂La₈ oxide", "nominal_atomic_percent": {"La": 2.7, "O": 66.22, "Zr": 31.08}, "how_its_cells_were_made": "The learned potential PET-MAD-S 1.6 cooled 6 melts of about 100 atoms (starting temperature 3700 to 4200 K) at 82 to 760 K/ps, with its pressure corrected to DFT's, to 45% of their starting temperature, and then to 300 K in a few ps. VASP, in r²SCAN+rVV10 without spin, then relaxed each glass's atoms and volume at 0 K. Springs kept the hot anions from pairing. So fast a quench leaves more disorder than a real glass has, and the composition may really crystallise or unmix.", "cell": "Number 6 of 6. One cell's values scatter about the glass's.", "atoms_in_the_cell": {"La": 2, "O": 67, "Zr": 32}, "structure": {"method": "A learned potential's quench, last relaxed in r²SCAN+rVV10 by our DFT code.", "cubic_cell_side_angstrom": 10.837, "positions_angstrom": {"La": [[7.61, 3.02, 7.59], [2.7, 6.67, 0.77]], "O": [[2.97, 10.47, 1.97], [6.45, 2.66, 0.49], [9.51, 2.86, 9.06], [6.97, 4.14, 5.63], [7.47, 9.73, 5.79], [9.73, 0.07, 4.28], [10.22, 3.21, 3.39], [6.06, 10.82, 0.69], [0.8, 1.29, 10.7], [9.04, 1.0, 1.44], [3.08, 0.55, 7.0], [8.84, 4.85, 0.73], [3.57, 6.71, 9.29], [2.3, 7.73, 2.93], [4.45, 6.66, 5.19], [2.99, 8.56, 7.52], [8.42, 5.33, 8.24], [3.44, 1.57, 0.45], [6.13, 1.49, 5.73], [2.96, 4.93, 7.37], [4.13, 3.28, 5.78], [0.62, 9.6, 0.7], [3.41, 4.46, 10.45], [1.47, 2.69, 8.68], [7.54, 7.6, 2.64], [8.06, 7.98, 7.71], [0.5, 0.85, 6.76], [1.98, 3.2, 1.96], [9.41, 10.33, 9.12], [0.21, 5.58, 8.18], [7.09, 7.11, 4.94], [5.06, 2.02, 2.81], [9.86, 7.85, 5.32], [4.34, 4.72, 3.71], [6.37, 8.69, 9.84], [5.03, 8.28, 2.48], [7.37, 10.31, 3.08], [4.82, 9.21, 5.02], [6.93, 4.78, 3.02], [9.21, 2.52, 5.58], [6.67, 0.93, 8.79], [5.06, 5.74, 1.46], [7.53, 2.31, 3.65], [3.45, 8.76, 0.01], [9.64, 5.81, 3.25], [1.53, 5.33, 3.61], [1.25, 7.43, 9.84], [1.2, 10.26, 9.0], [7.16, 6.78, 0.44], [4.44, 2.78, 8.58], [3.54, 0.47, 4.35], [4.01, 10.71, 9.43], [1.67, 9.22, 4.93], [0.22, 8.26, 7.64], [8.77, 8.95, 0.69], [0.36, 6.56, 1.55], [8.56, 0.81, 7.1], [1.54, 6.57, 5.83], [5.57, 9.58, 7.47], [6.33, 4.85, 9.65], [9.59, 5.17, 5.8], [0.62, 4.4, 0.11], [9.43, 6.95, 9.99], [1.62, 3.13, 5.46], [10.06, 8.59, 2.92], [0.97, 0.95, 3.11], [5.6, 6.75, 7.96]], "Zr": [[2.71, 2.55, 7.13], [4.73, 0.1, 6.0], [9.67, 6.67, 7.0], [1.46, 9.78, 6.85], [5.25, 1.38, 10.06], [0.62, 7.25, 4.0], [9.17, 6.97, 1.43], [0.17, 1.85, 4.8], [4.42, 8.67, 9.09], [10.69, 1.16, 8.82], [8.37, 8.65, 4.22], [10.36, 10.59, 2.18], [6.66, 4.7, 0.9], [3.37, 9.27, 3.56], [9.91, 4.78, 9.68], [2.4, 10.54, 10.77], [5.79, 7.82, 6.23], [7.29, 6.78, 9.25], [8.65, 4.28, 4.34], [8.04, 0.82, 5.07], [0.32, 4.54, 2.21], [7.66, 10.12, 7.99], [2.04, 3.0, 10.68], [10.57, 8.75, 9.89], [5.59, 6.44, 3.35], [7.13, 1.24, 1.93], [4.45, 4.91, 8.84], [2.91, 5.05, 5.16], [3.09, 1.55, 2.62], [6.71, 8.89, 1.14], [1.88, 6.77, 7.99], [5.62, 3.25, 4.38]]}}, "density": {"method": "The volume that VASP's r²SCAN+rVV10 gave after the learned potential's quench.", "known_error": "It was 4% from the measured density (root mean square) in 45 oxide glasses and dense films.", "g_per_cm3": 5.57}, "thermal_conductivity": {"method": "Calculated by the harmonic theory of Allen and Feldman, in r²SCAN+rVV10 without spin, by our plane-wave PAW DFT code. That relaxed the cell's atoms again at its volume, to 0.003 eV/Å, and found its force constants by perturbation theory, at 500 eV and Γ. They were interpolated to 4×4×4 wavevectors, with the long-ranged forces of the Born charges. A mode's diffusivity sums its couplings to the others by the heat flux, and we gave that sum's delta function a Gaussian's standard deviation of 1.1 meV, which is four spacings of the lower half of the modes. The modes have Bose–Einstein statistics, and the structure is frozen at every temperature. Anharmonicity, the long free paths of sound waves, any electrons' heat and a film's interfaces are left out.", "known_error": "It usually reads low, and it failed its check on films. For about 55 bulk oxide glasses at room temperature, it gave a median 0.8 of the measured value, and 0.65 to 1.1 for eight in ten. About a quarter of those were measured as diffusivities, which we multiplied by our own heat capacities. For 19 oxide and nitride films the median was 0.8 too, but that range was 0.5 to 1.6, and it predicted the changes between one laboratory's films no better than assuming none. In–Zn and In–Ga–Zn oxides read 0.45 to 0.75, and no oxide of Hf or Zr could be checked. Other temperatures are nearly unchecked, and the cold values can be much lower still, as Si₃N₄'s was at 100 K.", "at_300_k_w_per_m_k": 1.02, "along_x_y_and_z_at_300_k_w_per_m_k": [1.01, 1.02, 1.02], "by_temperature_w_per_m_k": {"100 K": 0.488, "150 K": 0.698, "200 K": 0.846, "250 K": 0.948, "300 K": 1.02, "400 K": 1.1, "500 K": 1.15, "600 K": 1.18}}, "dielectric_response": {"method": "Perturbation theory in r²SCAN+rVV10 by our DFT code, on a shifted 2×2×2 mesh, with the ions' part from the harmonic modes at Γ. One soft mode can dominate that part in a cell.", "known_error": "These weren't themselves checked against measurements. In 356 oxide cells both constants were a median 2% above those of a method in VASP, whose static constant erred by about 25% against measured oxides. That one was 1.6 to 1.8 times too high for five of nine films with much La or Zr, and only 0.4 to 0.6 of the four highest measured constants, those of Nb₂O₅, SrTa₂O₆, LaLuO₃ and a bismuth borate.", "electronic_dielectric_constant": 4.71, "static_dielectric_constant": 28.4, "mean_born_charges_e": {"La": 4.48, "O": -2.6, "Zr": 5.16}}, "notes_on_the_results": {"remarks": ["4 of the 6 melts showed Bragg peaks at first, and ended amorphous only when cooled again, faster."]}, "run_times": ["r²SCAN+rVV10 relaxation, perturbation theory with a field and Allen–Feldman sums in our DFT code (101 atoms): 559 s on 16 vCPUs (AMD EPYC)."]}